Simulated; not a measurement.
{"formula": "SnGeTe3", "space_group": "P-31m", "property": "Bader charges", "method": {"name": "r²SCAN+rVV10, with Bader's analysis of the density", "program": "our DFT code", "known_error": "In our tests on over 100 crystals, our DFT code's and VASP's mean charges of an element differed by 0.01 e in the median, and by about 0.3 e at most, in perchlorates, where our DFT code's match a calculation with all the electrons."}, "notes": ["A Bader charge is not an oxidation state: in a salt it's usually smaller, and in an alloy it also counts how the atoms share the space.", "Our own script averages the atoms' charges, and gives any maximum of the density on a bond between two like atoms of a non-metal or metalloid to those atoms.", "Electrons between the atoms, as in an electride, count as an atom's unless the density has a maximum there.", "The values leave out spin–orbit coupling."], "caution": "The crystal's structure or ground state is in some doubt; see the notes after the results.", "structure": {"cell": {"a": 7.153, "c": 7.173}, "sites": [["Sn", "2c", "1/3", "2/3", 0], ["Ge", "2e", 0, 0, 0.1691], ["Te", "6k", 0.3438, 0, 0.2791]], "relaxed_in": "r²SCAN+rVV10", "starting_structure": "a calculated one from the Alexandria database"}, "values": {"mean_charges_e": {"Sn": 0.73, "Ge": 0.32, "Te": -0.35}, "mean_basin_volumes_Å3": {"Sn": 23.9, "Ge": 20.0, "Te": 38.4}}, "ground_state": {"method": "r²SCAN+rVV10", "program": "our DFT code", "energy_above_hull_meV_per_atom": 0, "magnetic_order": "none"}, "notes_on_the_results": {"notes": ["The remaining notes are on the crystal's structure and ground state.", "Learned potentials relaxed some other structures of this formula and put them higher, and DFT didn't calculate them, so one may still be lower."]}, "run_times": {"this_property": ["Our DFT code, r²SCAN+rVV10 single point with Bader charges (10 atoms, 7×7×7 k-mesh): 14 s on 16 vCPUs (AMD EPYC)."]}}